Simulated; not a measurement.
{"formula": "LaPdCu4", "space_group": "F-43m", "property": "orbital make-up of the electronic states", "method": {"name": "r²SCAN, with Löwdin's projections of the states", "program": "our DFT code", "known_error": "In our tests on 61 crystals, our DFT code and VASP agreed within 0.05 eV on a centre and 1 point on a share nine times in ten, but another choice of orbitals often changes a share by 10 to 60% of itself, and typically moves a centre by 0.1 eV, or by 0.3 for an early metal's d and 0.7 for a metal's p."}, "notes": ["Our DFT code projects the states on free atoms' orbitals, made orthogonal by Löwdin's method, and our own script averages over energy, so counts and shares are approximate.", "A shell's centre is the mean energy of the middle 80% of its filled states, over all its element's atoms, and its marks are the means around their 10% and 90% points. Its count includes its share of the bonds, so a formally empty shell has one too.", "Energies are from the Fermi level, and states are counted down to −12 eV, or −17 for La 5d. A shell may have gaps between its marks, so its centre is a mean and needn't be a level. Weight in a distant band can pull a mark far out, and the centre too.", "Densities of states are of both spins, and are converged to about 5%, except beside narrow peaks and in dips. Those at the Fermi level are averaged over about 0.1 eV, so beside a steep edge they take in its tail.", "The rest of the states lies in shells that aren't named, such as most elements' outer s, or in no orbital, as between the atoms. Most metals' empty p shells aren't projected on, so their neighbours' counts and shares take in part of that weight.", "The d shell of La is wide enough to take in part of the neighbours' states, so its weight in the filled states and at the Fermi level can be too high.", "The f shell of La is empty in the free atom, so its count is mixed in from other states, and its weight in the filled states and at the Fermi level depends much on the projection."], "caution": "The crystal's structure or ground state is in some doubt; see the notes after the results.", "values": {"filled_shells": {"La 5d": {"electrons_per_atom": 2.7, "centre_eV": -2.83, "lower_mark_eV": -5.3, "upper_mark_eV": -0.3}, "La 4f": {"electrons_per_atom": 0.2, "centre_eV": -2.58, "lower_mark_eV": -4.2, "upper_mark_eV": -0.4}, "Pd 4d": {"electrons_per_atom": 9.4, "centre_eV": -2.67, "lower_mark_eV": -4.2, "upper_mark_eV": -1.7}, "Cu 3d": {"electrons_per_atom": 9.7, "centre_eV": -3.15, "lower_mark_eV": -4.2, "upper_mark_eV": -2.1}}, "states_at_the_fermi_level_per_eV_per_atom": 0.64, "mean_states_per_eV_per_atom_in_ranges_from_the_fermi_level": {"−1.5 to 0 eV": 0.4, "−0.3 to 0 eV": 0.43, "0 to 0.3 eV": 0.59, "0 to 1.5 eV": 0.33}, "shares_at_the_fermi_level_percent": {"La 5d": 39, "Cu 3d": 17, "Pd 4d": 4, "La 4f": 2, "the rest": 38}, "states_at_the_fermi_level_per_eV_per_atom_of_its_element": {"La 5d": 1.48, "La 4f": 0.093, "Pd 4d": 0.14, "Cu 3d": 0.16}}, "structure": {"cell": {"a": 7.173}, "sites": [["La", "4a", 0, 0, 0], ["Pd", "4c", 0.25, 0.25, 0.25], ["Cu", "16e", 0.6232, 0.6232, 0.6232]], "relaxed_in": "r²SCAN", "starting_structure": "a calculated one from the Alexandria database"}, "ground_state": {"method": "r²SCAN", "program": "our DFT code", "energy_above_hull_meV_per_atom": 57, "magnetic_order": "none"}, "notes_on_the_results": {"notes": ["Within 1.5 eV of the Fermi level the density of states, per eV and atom and averaged over about 0.1 eV, is highest (0.70) at +0.05 eV. It stays above half of that from −0.23 to +0.28 eV. Within 1.5 eV of the Fermi level it is lowest (0.008) at the upper end of that range.", "The remaining notes are on the crystal's structure and ground state.", "The crystal lies 57 meV per atom above another structure of this formula, one from our own calculations in space group Cmmm."]}, "run_times": {"this_property": ["Our DFT code, r²SCAN single point with density of states (6 atoms, 9×9×9 k-mesh, 16×16×16 k-mesh for the density of states): 38 s on 4 vCPUs (Intel Xeon)."]}}